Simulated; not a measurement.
{"formula": "MnRh3", "space_group": "Pm-3m", "property": "altermagnetism and spin splitting", "method": {"name": "r²SCAN", "program": "dft", "known_error": "Its classing of a given order agreed with a second analysis for all 137 antiferromagnets in our tests, so it is as sure as the calculated order and structure."}, "notes": ["The remaining notes are on the crystal's structure and ground state.", "r²SCAN can give a metal moments that are too large, or that the real one lacks, and can choose the wrong order."], "caution": "The crystal's structure or ground state is in some doubt; see the notes after the results.", "structure": {"cell": {"a": 3.8}, "sites": [["Mn", "1a", 0, 0, 0], ["Rh", "3c", 0, 0.5, 0.5]], "relaxed_in": "r²SCAN", "starting_structure": "a calculated one, made by putting other elements into a structure from the Materials Project or the Crystallography Open Database and relaxing it with the learned potential PET-OMat"}, "values": {"is_altermagnet": false, "largest_spin_moment_within_a_sphere_μB": 3.72}, "ground_state": {"method": "r²SCAN", "program": "dft", "energy_above_hull_meV_per_atom": 6, "magnetic_order": "antiferromagnetic"}, "notes_on_the_results": {"notes": ["In the calculated order, spins are opposed in 1/3 of the Mn–Mn pairs at 3.80 Å and in 2/3 at 5.37 Å. The real crystal's pattern can be another.", "It isn't an altermagnet, since a translation takes one spin's atoms to the other's, which makes the two spins' bands the same at every k-point. None of the orders that were searched is one.", "The remaining notes are on the crystal's structure and ground state.", "In its magnetic order, a distortion strains the crystal by up to 0.6%, which is averaged out in the structure that is given."]}}